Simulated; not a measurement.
{"formula": "La3Ge6N11", "space_group": "P4bm", "property": "electric field gradients and quadrupole couplings", "method": {"name": "r²SCAN", "program": "dft", "known_error": "In our tests on 74 crystals, 83 quadrupole couplings of various elements lay typically 10% from the measured ones, and within 25% four times in five, though small ones can be far off."}, "notes": ["The gradients are for atoms at rest. Vzz is the tensor's principal value of largest size. A coupling is the size of eQVzz/h, for the isotope's tabulated quadrupole moment Q (Stone, IAEA, INDC(NDS)-0833, 2021). A site's number counts its element's sites in the structure's order.", "The remaining notes are on the crystal's structure and ground state.", "The gap in r²SCAN is typically 20 to 30% too narrow, by our tests."], "caution": "Some of these results are doubtful; see the notes after them.", "structure": {"cell": {"a": 10.536, "c": 5.115}, "sites": [["La", "2a", 0, 0, 0], ["La", "4c", 0.1797, 0.6797, 0.0108], ["Ge", "4c", 0.3811, 0.8811, 0.063], ["Ge", "8d", 0.079, 0.2084, 0.547], ["N", "2b", 0.5, 0, 0.1143], ["N", "4c", 0.3487, 0.8487, 0.7108], ["N", "8d", 0.0788, 0.2214, 0.1877], ["N", "8d", 0.0804, 0.8177, 0.678]], "relaxed_in": "r²SCAN", "starting_structure": "a guess, made by putting other elements into another crystal's structure, and relaxing or resizing it with learned potentials"}, "values": {"sites": {"La1": {"Vzz_1e21_V_per_m2": 21.6, "asymmetry": 0.0, "isotope": "139La", "quadrupole_coupling_size_MHz": 108, "highest_NQR_line_MHz": 23.1}, "La2": {"Vzz_1e21_V_per_m2": 9.7, "asymmetry": 0.87, "isotope": "139La", "quadrupole_coupling_size_MHz": 48.3, "highest_NQR_line_MHz": 9.52}, "Ge1": {"Vzz_1e21_V_per_m2": 4.71, "asymmetry": 0.8, "isotope": "73Ge", "quadrupole_coupling_size_MHz": 22.3, "highest_NQR_line_MHz": 3.52}, "Ge2": {"Vzz_1e21_V_per_m2": 4.29, "asymmetry": 0.42, "isotope": "73Ge", "quadrupole_coupling_size_MHz": 20.3, "highest_NQR_line_MHz": 3.34}, "N1": {"Vzz_1e21_V_per_m2": 6.37, "asymmetry": 0.21, "Vzz_axis": "at right angles to c (towards a neighbouring Ge)", "isotope": "14N", "quadrupole_coupling_size_MHz": 3.15, "highest_NQR_line_MHz": 2.52}, "N2": {"Vzz_1e21_V_per_m2": -6.33, "asymmetry": 0.09, "Vzz_axis": "at 84° to its shortest bond (to Ge)", "isotope": "14N", "quadrupole_coupling_size_MHz": 3.13, "highest_NQR_line_MHz": 2.42}, "N3": {"Vzz_1e21_V_per_m2": 4.35, "asymmetry": 0.67, "Vzz_axis": "at 33° to its shortest bond (to Ge)", "isotope": "14N", "quadrupole_coupling_size_MHz": 2.15, "highest_NQR_line_MHz": 1.97}, "N4": {"Vzz_1e21_V_per_m2": 4.31, "asymmetry": 0.58, "Vzz_axis": "at right angles to c", "isotope": "14N", "quadrupole_coupling_size_MHz": 2.13, "highest_NQR_line_MHz": 1.91}}}, "ground_state": {"method": "r²SCAN", "program": "dft", "energy_above_hull_meV_per_atom": 0, "magnetic_order": "none"}, "notes_on_the_results": {"notes": ["By Löwdin's projections, N1's p orbital along the axis of Vzz holds 1.29 electrons, and the two across it 1.58 each on average; N2's p orbital along the axis of Vzz holds 1.67 electrons, and the two across it 1.38 each on average; N3's p orbital along the axis of Vzz holds 1.31 electrons, and the two across it 1.52 each on average. These counts move charge from anions to cations, so they compare only between sites with like neighbours, and to about 0.03 electron. In our tests such counts followed large changes of a gradient, but not always those of about 10%.", "Where the asymmetry is near 1, Vzz's sign and axis say little."]}, "run_times": {"this_property": ["r²SCAN single point with electric field gradients (40 atoms, 72 k-points): 22 s on 16 vCPUs (AMD EPYC).", "r²SCAN single point (40 atoms, 72 k-points): 37 s on 16 vCPUs (AMD EPYC).", "Together these used 16 vCPU-minutes."]}}